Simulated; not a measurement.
{"formula": "Ca5CdSe6", "space_group": "C2/m", "property": "relaxed structure and formation energy", "method": {"name": "r²SCAN+rVV10", "program": "dft"}, "notes": ["A learned potential took the relaxation's first steps, and DFT finished it. No distortion of lower symmetry was looked for, except any that an order of spins or orbitals brings, so the crystal may be unstable against one.", "The hull is built from a list of measured and predicted phases of these elements, in the same method. Most of those were relaxed by a learned potential and then loosely by DFT, which in a few left the potential's cell as it was.", "A label such as Ca1 counts that element's sites, in the structure's order.", "The formation energy is relative to fcc Ca, hcp Cd and trigonal Se.", "Our list of phases has no other structure of this formula, so none was compared.", "The gap in r²SCAN+rVV10 is typically 20 to 30% too narrow, by our tests."], "structure": {"cell": {"a": 7.189, "b": 12.454, "c": 7.188, "beta": 109.45}, "sites": [["Ca", "2a", 0, 0, 0], ["Ca", "4g", 0, 0.3335, 0], ["Ca", "4h", 0, 0.1668, 0.5], ["Cd", "2d", 0, 0.5, 0.5], ["Se", "4i", 0.254, 0, 0.7461], ["Se", "8j", 0.2466, 0.3358, 0.7473]], "relaxed_in": "r²SCAN+rVV10", "before_relaxation": {"source": "a calculated one from the Alexandria database", "space_group": "C2/m", "cell": {"a": 7.264, "b": 12.584, "c": 7.262, "beta": 109.44}, "sites": [["Ca", "2a", 0, 0, 0], ["Ca", "4g", 0, 0.3339, 0], ["Ca", "4h", 0, 0.1668, 0.5], ["Cd", "2d", 0, 0.5, 0.5], ["Se", "4i", 0.2533, 0, 0.7466], ["Se", "8j", 0.2473, 0.3354, 0.748]]}}, "values": {"formation_energy_eV_per_atom": -2.041, "energy_above_hull_meV_per_atom": 27, "cohesive_energy_eV_per_atom": 4.43, "band_gap_eV": 2.57, "gap_is_direct": true, "least_direct_gap_eV": 2.57, "density_g_per_cm3": 4.31, "volume_Å3_per_atom": 25.28, "magnetic_order": "none", "dimensions_of_bonding": 3, "is_polar": false, "nearest_neighbours_Å": {"Cd–Se": 2.89, "Ca–Se": 2.93}, "neighbours": {"Ca1": "6 Se (4 at 2.93 and 2 at 2.98 Å) [CaSe₆ octahedron]", "Ca2": "6 Se (4 at 2.93 and 2 at 2.98 Å) [CaSe₆ octahedron]", "Ca3": "6 Se at 2.94 Å [CaSe₆ octahedron]", "Cd": "6 Se (2 at 2.89 and 4 at 2.90 Å) [CdSe₆ octahedron]", "Se1": "1 Cd at 2.89 Å and 5 Ca (2 at 2.93, 2 at 2.94 and 1 at 2.98 Å)", "Se2": "1 Cd at 2.90 Å and 5 Ca (2 at 2.93, 2 at 2.94 and 1 at 2.98 Å)"}, "lowest_mixture_of_other_formulas": [{"formula": "CaSe", "space_group": "Fm-3m", "share_of_atoms": 0.833, "formation_energy_eV_per_atom": -2.337, "structure_is_from": "the Materials Project"}, {"formula": "CdSe", "space_group": "P6_3mc", "share_of_atoms": 0.167, "formation_energy_eV_per_atom": -0.726, "structure_is_from": "the Materials Project"}], "energy_above_that_mixture_meV_per_atom": 27}, "notes_on_the_results": {"notes": ["Through their 6 Se, Ca1 and Ca2 each share edges with 10 Ca and 2 Cd, and corners with 4 Ca (Ca–Se–Ca 178°) and 2 Cd. Through its 6 Se, Ca3 shares edges with 9 Ca and 3 Cd, and corners with 6 Ca (Ca–Se–Ca 178°). Through its 6 Se, Cd shares edges with 12 Ca, and corners with 6 Ca.", "No moments survive from a start with parallel spins.", "The band gap is direct, at Γ."], "on_the_method": {"known_error": "On compounds with a large volume per atom in our tests, it missed measured formation enthalpies by 0.06 eV per atom and volumes by 1.7% on average. Its competing phases and elements may have used any of our builds. Put on one zero, their energies agreed within 0.13 meV per atom in nine of ten, but about one magnetic run in fifty ended in another state."}}, "run_times": {"relaxation_and_ground_state": ["The learned potential PET-MAD, first guess at the structure, which DFT may not use (12 atoms): 12 s on 4 vCPUs (Intel Xeon).", "r²SCAN+rVV10 single point (12 atoms, 36 k-points, spin-polarised): 27 s on 4 vCPUs (Intel Xeon).", "r²SCAN+rVV10 single point (12 atoms, 135 k-points): 11 s on 16 vCPUs (Intel Xeon).", "r²SCAN+rVV10 relaxation (12 atoms, 36 k-points, 4 steps): 8 s on 16 vCPUs (Intel Xeon).", "r²SCAN+rVV10 single point with band energies (12 atoms, 36 k-points, bands at 78 k-points): 17 s on 16 vCPUs (Intel Xeon).", "r²SCAN+rVV10 single point with band energies (12 atoms, 36 k-points, bands at 5 k-points): 12 s on 4 vCPUs (Intel Xeon).", "Together these used 13 vCPU-minutes."]}}